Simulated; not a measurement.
{"formula": "LaPd3Ge", "space_group": "Cmcm", "property": "plasma frequency and Fermi velocity", "method": {"name": "r²SCAN", "program": "The DFT code and BoltzTraP2 26.3.1", "known_error": "In our tests on 28 metals, its plasma frequencies missed the measured ones by 13% in the median and were mostly too high, most of all in the magnets Fe and FeSn, at 1.7 and 2.6 times the measured."}, "notes": ["BoltzTraP2 interpolated the bands from 511 irreducible k-points. The sums over the Fermi surface are at 300 K, without spin–orbit coupling. The plasma frequency is Drude's, unscreened. All electrons are taken to have one mean free path λ, which isn't calculated. Correlations that make electrons heavier are left out."], "structure": {"cell": {"a": 5.812, "b": 10.983, "c": 6.043}, "sites": [["La", "4c", 0, 0.2397, 0.25], ["Pd", "4c", 0, 0.6693, 0.25], ["Pd", "8e", 0.2626, 0, 0], ["Ge", "4c", 0, 0.8904, 0.25]], "relaxed_in": "r²SCAN", "starting_structure": "a calculated one from the Alexandria database"}, "values": {"plasma_frequency_eV": 3.59, "rms_fermi_velocity_1e5_m_per_s": 4.15, "resistivity_times_mean_free_path_1e-16_ohm_m2": 17.2, "lowest_plasma_frequency_eV": 2.9, "highest_plasma_frequency_eV": 4.44, "resistivity_times_mean_free_path_along_best_axis_1e-16_ohm_m2": 12.5, "resistivity_times_mean_free_path_along_worst_axis_1e-16_ohm_m2": 24.0}, "ground_state": {"method": "r²SCAN", "program": "dft", "energy_above_hull_meV_per_atom": 24, "magnetic_order": "none"}, "notes_on_the_results": {"notes": ["The plasma frequency is 4.44 eV along b, 3.23 along c and 2.90 along a, with a root mean square of 3.59. On their own k-mesh, these sums have 0.55 states per eV and atom at the Fermi level.", "The resistivity times λ is 12.5 × 10⁻¹⁶ Ω m² along b, 18.8 along c and 24.0 along a, with a harmonic mean of 17.2."]}, "run_times": {"this_property": ["r²SCAN single point with band energies, 5 runs (10 atoms, 300 k-points): from 13 s (bands at 84 k-points) to 32 s (bands at 511 k-points) on 16 vCPUs (AMD EPYC), summing to 1.8 min.", "BoltzTraP2, band interpolation and Boltzmann transport, 3 runs (10 atoms, 6 bands): from 4 s (84 irreducible k-points) to 5 s (511 irreducible k-points) on 4 vCPUs (AMD EPYC), summing to 13 s.", "Together these used 30 vCPU-minutes."]}}